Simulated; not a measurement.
{"formula": "PtIn6Ge2O9", "space_group": "Fm-3m", "property": "point defect", "of": {"defect": "In vacancy"}, "method": {"name": "DD-RSH-CAM supercell at one k-point, with the atoms held where r²SCAN left them after a search in PBEsol, and corrected for its size", "program": "VASP 6.6.1, with our DFT code for the band gap and the permittivities, and pydefect 0.10.1 for the correction"}, "notes": ["Charges from +1 to −1 were calculated, in a supercell of 72 atoms whose images lie 10.1 Å apart. There, at one mean-value k-point, away from Γ, VASP relaxed seven defect structures with PBEsol, and then, with r²SCAN, the best at each charge that the defect held. A relaxation stops, often at its first step in the second functional, once it is predicted to gain under 4 meV more in the first or 8 meV in the second, and that gain is counted. One that runs out of steps may have up to 50 meV left. The size correction (after Kumagai and Oba) uses a static permittivity of 18.4.", "The remaining notes are on the crystal's structure and ground state.", "The gap of an oxide of Zn, Cd, In or tetravalent Sn in r²SCAN is often half the real one."], "caution": "Some of these results are doubtful; see the notes after them.", "values": {"stable_charges": null, "transition_levels": null}, "structure": {"cell": {"a": 10.1}, "sites": [["Pt", "4a", 0, 0, 0], ["In", "24e", 0.2615, 0, 0], ["Ge", "8c", 0.25, 0.25, 0.25], ["O", "4b", 0.5, 0.5, 0.5], ["O", "32f", 0.3504, 0.3504, 0.3504]], "relaxed_in": "r²SCAN", "starting_structure": "a measured one from the Crystallography Open Database"}, "ground_state": {"method": "r²SCAN", "program": "our DFT code", "energy_above_hull_meV_per_atom": 0, "magnetic_order": "none"}, "notes_on_the_results": {"notes": ["VASP then ran DD-RSH-CAM on two of the defect's structures and on the perfect cell, with the atoms held. Those are the states that were stable in r²SCAN or might become so, and the hybrid hasn't tested any other charge. The valence-band top is the perfect cell's highest level, moved by r²SCAN's step from its k-point to the true top, and the gap of 2.8 eV is DD-RSH-CAM's by our DFT code. These values leave out spin–orbit coupling, which narrows the ground state's gap by 0.09 eV. DD-RSH-CAM's share of exact exchange falls from 100% at short range to 16% at long range, which is the inverse of the crystal's electronic permittivity, and is half way between at 0.4 Å. Where a band edge is made of d levels whose shell isn't full, DD-RSH-CAM's gap can be far too wide: by 1 to 3 eV in the monoxides from MnO to NiO (Liu et al., 2020, J. Phys.: Condens. Matter 32, 015502). In our tests it is 0.7 eV too wide in TiO₂, whose shell is empty, and in LiCoO₂, whose cobalt has no moment, it is 6.5 eV where HSE06 gives 4.2.", "Its levels in DD-RSH-CAM aren't settled, since at a charge of +1 a carrier has a wide orbital, which in so small a cell gains up to 0.3 eV too much by exchange with itself.", "Counting from the valence-band top, the study from r²SCAN's energies, in HSE06's gap of 2.5 eV, has (+1/−1) unsettled at 0.20 eV. Not all of that study's levels are settled.", "These further numbers aren't settled. By DD-RSH-CAM's own states, at +1 and −1, (+1/−1) lies 0.62 eV above the valence-band top. The energy of a hole in a wide orbital depends on the cell. At its one k-point, the perfect crystal's highest filled level lies 0.05 eV below the valence-band top, and the hole gains up to 0.28 eV by exchange with itself."], "on_the_method": {"known_error": "This sort of defect wasn't checked systematically, but donors' levels deeper than 0.1 eV were 0.4 eV from measured ones on average, and anion vacancies' 0.2 eV."}}, "run_times": {"this_property": ["Our DFT code, r²SCAN DFPT permittivity and Born charges with their ground state (18 atoms, 4×4×4 k-mesh, further k-points of its own for the field's response): 20 s on 16 vCPUs (AMD EPYC).", "Our DFT code, RPA@r²SCAN dielectric matrix at one q-point with its ground state (18 atoms, 4 k-points, 1,074 empty bands, 150 eV screening cutoff): 24 s on 16 vCPUs (AMD EPYC).", "Our DFT code, DD-RSH-CAM single point (18 atoms, 4×4×4 k-mesh): 41 s on 16 vCPUs (AMD EPYC).", "Our DFT code, DD-RSH-CAM's screened stand-in single point with band energies (18 atoms, 4×4×4 k-mesh, bands at 1 k-point): 53 s on 16 vCPUs (AMD EPYC).", "Our DFT code, r²SCAN single point (18 atoms, 4×4×4 k-mesh): 7 s on 4 vCPUs (AMD EPYC 9R45).", "Our DFT code, HSE06 single point with band energies (18 atoms, 4×4×4 k-mesh, bands at 1 k-point): 59 s on 16 vCPUs (AMD EPYC).", "Our DFT code, r²SCAN single point with band energies (18 atoms, 4×4×4 k-mesh, bands at 4 k-points): 13 s on 4 vCPUs (Intel Xeon Platinum 8259CL).", "Our DFT code, r²SCAN DFPT Γ-point phonons, permittivity and Born charges with their ground state (18 atoms, 4×4×4 k-mesh, further k-points of its own for the field's response): 40 s on 16 vCPUs (AMD EPYC).", "pydefect, finite-size charge corrections, 14 runs: 2 to 4 s each on 4 vCPUs (AMD EPYC), summing to 42 s.", "Its runs, timed or not, include those on the perfect crystal, and the semilocal search for the defect's structures."]}}